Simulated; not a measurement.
{"stack_from_the_bottom_up": "Ir(111) | one sheet of 2H-TaS2 | Ir(111)", "subject": "The electrical resistance and the adhesion of a thin crystalline layer between two conductors, as at the floor of a via in a chip's wiring.", "series": ["Conductors on both sides of one sheet of 2H-TaS2 (what changes is the conductor, and with it the match of the lattices)", "Liners between two crystals of Ir(111) (what changes is the liner, which is one sheet, a film of about 1 nm, or a few such films)"], "method": {"structure": "Plane-wave PAW r²SCAN+rVV10 in our DFT code, at 0 K, with a smooth cutoff centred on 570 eV and no spin–orbit coupling. The slab has 157 atoms and 84 Å², with vacuum beyond it and a dipole correction. Its crystals share one plane lattice, at which each bulk was relaxed along the normal. Each lead's outer planes keep that bulk's spacing, and the upper ones move as one block. The rest was relaxed with 12 k-points in the plane and 0.2 eV of Gaussian smearing, without spin.", "search": "The learned potentials PET-MAD-XS and PET-MAD proposed forms, in 360 relaxations and short anneals. Those varied each crystal's translation and twin, and the number of each lead's atoms at its face (by whole formula units), which come from or go to its bulk. 2 of 2 independent searches ended within 0.01 J/m² of PET-MAD's lowest. r²SCAN+rVV10 relaxed 6 forms, and the lowest that kept both leads' crystals whole is given. The faces, their terminations and orientation, and the repeat were chosen, and not searched. The interfaces were kept sharp, so mixing and reaction weren't tried.", "resistance": "Landauer transmission at zero bias between two semi-infinite perfect crystals, from plane-wave PAW DFT in our DFT code, in r²SCAN, PBEsol, LAK (the meta-GGA of Lebeda, Aschebrock and Kümmel) and PBEsol+SOC (with spin–orbit coupling), all on one structure. The junction's potential comes from a slab of 287 atoms, with about 15 Å or more of each crystal, k-points that span 38 Å or more, a Gaussian smearing of 0.1 eV and no search for lower electronic states. Each crystal's potential comes from a bulk run of its own. The plane waves fade out smoothly around 570 eV in r²SCAN, 330 eV in PBEsol, 570 eV in LAK and 330 eV in PBEsol+SOC. The conductance per area, G, is averaged over the electrons' energies at 300 K, with the atoms at rest, and is summed over 74 inequivalent k-points in r²SCAN, on a fixed mesh of 12×12. With G₁ and G₂ the perfect crystals' ballistic conductances, the specific resistance is 1/G − (1/G₁ + 1/G₂)/2, a formula that takes the arriving electrons' directions to be randomised. 1 fΩ m² is 10⁻¹⁵ Ω m².", "adhesion": "The work of adhesion parts two materials. A bare lead is left with a perfect, pure face, for which any atoms come from or go to its bulk, and a film stays on its other side. The stack has the same layers from both ends, so only its upper side was parted. Each half keeps the stack's plane lattice, and was shaken and relaxed by r²SCAN+rVV10, with no search for reconstructions. The energies are single points with 22 k-points and 0.15 eV of smearing, extrapolated to none, each with a search for lower electronic states, which tries other magnetic orders in r²SCAN+rVV10 only. rev-vdW-DF2 and vdW-DF-cx use r²SCAN+rVV10's structures, scaled evenly to their own mean volume of the two leads."}, "checks_and_errors": {"resistance": "This method missed its lab check. On sharp joins of 27 pairs of elemental metals, the main method differed from the resistances measured in cold, mostly sputtered multilayers by a factor of 1.8 on average, with 16 too high, and several off by over threefold. A magnet counted by a quarter of the sum of its two spins' resistances. Without the 4 pairs that mix most in those samples the mean factor was 1.6. Where two pairs' measurements differ by over 75%, it ordered them rightly 83% of the time. Through a layer of h-BN it was many orders of magnitude under the one measurement, whose transferred sheet may not have been in clean contact. We found no usable measurement for a conducting liner, a residue or a compound's join. As a second code, SIESTA with TBtrans repeated 88 of our smaller junctions in PBEsol, on the same structures and by the same formula. Of those, 53 had a liner or residue, and 81 were drawn at random. It gave no result on 2 more. It hadn't finished 2 more. Our DFT code's whole resistance differed from SIESTA's by a median 1.9%, and by at most 17%.", "adhesion": "Works of adhesion missed our lab check, on 12 similar pairs, nearly all with Cu. Clean cells at 0 K differed from the measurements, most of which were made hot, by 99% of their size on average (10 too high).", "our_tests_of_these_stacks": "In 12 stacks, longer leads with refined k-points moved the resistance by under 4%, but by 9% through graphene. In eight, denser k-points moved the work by under 1%. Relaxing 4 Å more of each lead moved the work by up to 3%, and the resistance by up to 4% in six joins and by 5, 9 and 21% through three crystalline films. In 11 such stacks drawn at random, a search of twice the effort from another seed found a form over 0.01 J/m² lower once, by 0.08 J/m². The match matters more: Mo(001) | TiN(001) | Mo(001) had about three times the resistance and twice the adhesion with Mo[100] along TiN[110], atom for atom, as with their cube axes aligned, at 8:9 cells.", "limits": "The film has no vacancies or grain boundaries, and its atoms are at rest, so it lacks a real film's own resistivity, and its resistance needn't rise with its thickness. A real liner is often amorphous, off its formula or oxidised. A small repeat has no widely spaced misfit dislocations, and fixes the crystals' orientation and strain."}, "layers_in_r²SCAN+rVV10": {"lower Ir": {"crystal": "fcc", "surface_cells": 13, "principal_strains_in_the_plane_percent": [1.0, 1.0], "strain_along_the_normal_percent": -0.5}, "2H-TaS2": {"crystal": "2H", "surface_cells": 9, "principal_strains_in_the_plane_percent": [-1.0, -1.0], "height_from_its_lowest_atom_to_its_highest_A": 3.5, "mean_and_largest_distance_of_an_atom_from_its_crystal's_site_A": [0.15, 0.22], "least_angle_between_its_closest_rows_and_those_of_the_crystal_below_deg": 14}, "upper Ir": {"crystal": "fcc", "surface_cells": 13, "principal_strains_in_the_plane_percent": [1.0, 1.0], "strain_along_the_normal_percent": -0.5, "least_angle_between_its_closest_rows_and_those_of_the_crystal_below_deg": 14, "orientation": "the lower lead's, turned by 180° about the normal"}, "atoms_added_to_the_lower_and_the_upper_lead's_perfect_face": [0, 0]}, "resistance": {"by_method": {"r²SCAN": {"specific_resistance_fOhm_m2": 3.33, "conductance_per_fOhm_m2": 0.2585, "perfect_crystal's_ballistic_conductance_per_fOhm_m2": 1.87, "percent_of_channels_reflected": 86.2, "change_in_the_resistance_on_every_other_k_point_percent": -0.1}, "PBEsol": {"specific_resistance_fOhm_m2": 2.76, "conductance_per_fOhm_m2": 0.3043, "perfect_crystal's_ballistic_conductance_per_fOhm_m2": 1.89, "percent_of_channels_reflected": 83.9, "change_in_the_resistance_on_every_other_k_point_percent": -0.3}, "LAK": {"specific_resistance_fOhm_m2": 3.82, "conductance_per_fOhm_m2": 0.2289, "perfect_crystal's_ballistic_conductance_per_fOhm_m2": 1.84, "percent_of_channels_reflected": 87.5, "change_in_the_resistance_on_every_other_k_point_percent": 0.0}, "PBEsol+SOC": {"specific_resistance_fOhm_m2": 2.84, "conductance_per_fOhm_m2": 0.2939, "perfect_crystal's_ballistic_conductance_per_fOhm_m2": 1.79, "percent_of_channels_reflected": 83.6, "change_in_the_resistance_on_every_other_k_point_percent": -0.2}}, "range_across_methods_as_percent_of_their_mean": 33.5, "what_it_adds_to_a_via_of_10_by_10_nm_in_r²SCAN_ohm": 33.3}, "adhesion": {"2H-TaS2 | upper Ir": {"work_of_adhesion_J_m2": {"r²SCAN+rVV10": 1.75, "rev-vdW-DF2": 1.47, "vdW-DF-cx": 1.69}, "work_functions_of_the_parted_faces_in_r²SCAN+rVV10_eV": {"lower half": 5.79, "upper half": 5.63}}}, "other_low_forms": [{"upper_lead's_orientation": "turned by 180° about the normal from the given form's", "r²SCAN+rVV10_energy_over_the_given_form_J_m2": 0.004, "r²SCAN_specific_resistance_fOhm_m2": 3.29}], "with_copper_for_comparison": {"Cu(111) | one sheet of 2H-TaS2 | Cu(111)": {"specific_resistance_fOhm_m2": {"r²SCAN": 7.7, "PBEsol": 6.05, "LAK": 9.06}, "work_of_adhesion_J_m2": {"r²SCAN+rVV10": 1.54, "rev-vdW-DF2": 1.23, "vdW-DF-cx": 1.44}}}, "bonds_and_charges_in_r²SCAN+rVV10": {"lower Ir | 2H-TaS2": {"spacing_of_the_two_first_layers_A": 2.27, "their_ranges_of_heights_A": [0.18, 0.31], "pairs_of_the_two_materials": {"Ir-S": {"shortest_A": 2.33, "within_2.95_A": {"per_nm2": 16.6, "mean_A": 2.54}}, "Ir-Ta": {"shortest_A": 3.81}}, "atoms_at_the_interface": {"lower Ir": {"Ir": {"atoms": 13, "mean_bader_charge_e": 0.03}}, "2H-TaS2": {"S": {"atoms": 9, "mean_bader_charge_e": -0.92}}}}, "2H-TaS2 | upper Ir": {"spacing_of_the_two_first_layers_A": 2.26, "their_ranges_of_heights_A": [0.27, 0.15], "pairs_of_the_two_materials": {"S-Ir": {"shortest_A": 2.31, "within_2.95_A": {"per_nm2": 15.4, "mean_A": 2.5}}, "Ta-Ir": {"shortest_A": 3.72}}, "atoms_at_the_interface": {"2H-TaS2": {"S": {"atoms": 9, "mean_bader_charge_e": -0.92}}, "upper Ir": {"Ir": {"atoms": 13, "mean_bader_charge_e": 0.03}}}}, "the leads' deeper relaxed planes": {"lower Ir": {"Ir": {"atoms": 26, "mean_bader_charge_e": 0.02}}, "upper Ir": {"Ir": {"atoms": 26, "mean_bader_charge_e": 0.02}}}, "net_bader_charge_e_per_nm2": {"lower Ir": 1.2, "2H-TaS2": -2.4, "upper Ir": 1.2}}, "structure": {"about": "The relaxed slab. Its first 26 atoms and its next 26 are perfect crystal, which the lower and the upper lead continue.", "cell_A": [[9.8733, 0.0, 0.0], [-4.9366, 8.5505, 0.0], [0.0, 0.0, 39.0]], "atoms_A": [["Ir", 5.316, 4.385, 8.702], ["Ir", 4.557, 7.016, 8.702], ["Ir", 8.734, 1.096, 8.702], ["Ir", -1.899, 3.727, 8.702], ["Ir", -2.658, 6.358, 8.702], ["Ir", 1.519, 0.438, 8.702], ["Ir", 0.759, 3.069, 8.702], ["Ir", 0.0, 5.7, 8.702], ["Ir", -0.759, 8.331, 8.702], ["Ir", 3.418, 2.412, 8.702], ["Ir", 2.658, 5.043, 8.702], ["Ir", 1.899, 7.674, 8.702], ["Ir", 6.076, 1.754, 8.702], ["Ir", 4.177, 5.481, 6.5], ["Ir", 3.418, 8.112, 6.5], ["Ir", 7.595, 2.192, 6.5], ["Ir", 6.835, 4.823, 6.5], ["Ir", -3.797, 7.454, 6.5], ["Ir", 0.38, 1.535, 6.5], ["Ir", -0.38, 4.166, 6.5], ["Ir", -1.139, 6.797, 6.5], ["Ir", 3.038, 0.877, 6.5], ["Ir", 2.278, 3.508, 6.5], ["Ir", 1.519, 6.139, 6.5], ["Ir", 5.696, 0.219, 6.5], ["Ir", 4.937, 2.85, 6.5], ["Ir", 6.497, 4.954, 29.492], ["Ir", 7.257, 2.323, 29.492], ["Ir", 3.08, 8.243, 29.492], ["Ir", 3.839, 5.612, 29.492], ["Ir", 4.599, 2.981, 29.492], ["Ir", 5.358, 0.35, 29.492], ["Ir", 1.181, 6.269, 29.492], ["Ir", 1.941, 3.638, 29.492], ["Ir", 2.7, 1.008, 29.492], ["Ir", -1.477, 6.927, 29.492], ["Ir", -0.718, 4.296, 29.492], ["Ir", 0.042, 1.665, 29.492], ["Ir", -4.135, 7.585, 29.492], ["Ir", 5.358, 6.05, 31.694], ["Ir", 6.118, 3.419, 31.694], ["Ir", 6.877, 0.788, 31.694], ["Ir", 2.7, 6.708, 31.694], ["Ir", 3.46, 4.077, 31.694], ["Ir", 4.219, 1.446, 31.694], ["Ir", 0.042, 7.366, 31.694], ["Ir", 0.801, 4.735, 31.694], ["Ir", 1.561, 2.104, 31.694], ["Ir", -2.616, 8.023, 31.694], ["Ir", -1.857, 5.392, 31.694], ["Ir", -1.097, 2.762, 31.694], ["Ir", 9.535, 0.131, 31.694], ["Ir", 8.745, 1.11, 15.233], ["Ir", -1.905, 3.724, 15.225], ["Ir", -2.627, 6.285, 15.281], ["Ir", 1.487, 0.355, 15.297], ["Ir", 0.741, 3.053, 15.229], ["Ir", 0.093, 5.685, 15.294], ["Ir", -0.754, 8.322, 15.35], ["Ir", 3.338, 2.408, 15.322], ["Ir", 2.689, 5.073, 15.212], ["Ir", 1.95, 7.73, 15.286], ["Ir", 6.036, 1.833, 15.321], ["Ir", 5.263, 4.432, 15.236], ["Ir", 4.559, 7.01, 15.168], ["Ir", 7.576, 2.199, 13.089], ["Ir", 6.835, 4.801, 13.097], ["Ir", -3.761, 7.422, 13.085], ["Ir", 0.39, 1.52, 13.081], ["Ir", -0.376, 4.172, 13.077], ["Ir", -1.109, 6.794, 13.123], ["Ir", 3.035, 0.856, 13.127], ["Ir", 2.258, 3.503, 13.1], ["Ir", 1.535, 6.168, 13.096], ["Ir", 5.683, 0.242, 13.125], ["Ir", 4.897, 2.848, 13.109], ["Ir", 4.169, 5.484, 13.038], ["Ir", 3.427, 8.141, 13.077], ["Ir", 6.454, 3.286, 10.893], ["Ir", 5.701, 5.914, 10.889], ["Ir", 0.003, 0.006, 10.886], ["Ir", -0.761, 2.632, 10.882], ["Ir", -1.513, 5.262, 10.893], ["Ir", -2.276, 7.894, 10.892], ["Ir", 1.896, 1.972, 10.898], ["Ir", 1.133, 4.602, 10.889], ["Ir", 0.378, 7.238, 10.896], ["Ir", 4.553, 1.314, 10.892], ["Ir", 3.792, 3.944, 10.886], ["Ir", 3.035, 6.582, 10.883], ["Ir", 7.211, 0.664, 10.896], ["S", -2.354, 5.476, 17.52], ["S", 4.294, 5.199, 17.427], ["S", 0.781, 5.422, 17.535], ["S", -0.722, 8.242, 17.674], ["S", -3.86, 8.318, 17.542], ["S", 2.48, 8.15, 17.522], ["S", 5.933, 2.371, 17.603], ["S", 2.753, 2.486, 17.612], ["S", -0.656, 2.506, 17.362], ["Ta", 7.58, 3.435, 19.024], ["Ta", 4.311, 3.433, 19.198], ["Ta", 0.969, 3.476, 19.023], ["Ta", -0.767, 6.337, 19.19], ["Ta", 5.832, 6.301, 19.026], ["Ta", 2.587, 6.272, 19.006], ["Ta", 5.904, 0.56, 19.218], ["Ta", 2.627, 0.652, 19.265], ["Ta", 9.203, 0.597, 18.979], ["S", -2.511, 5.28, 20.645], ["S", 4.186, 5.403, 20.602], ["S", 0.96, 5.452, 20.635], ["S", -0.727, 8.186, 20.862], ["S", -4.05, 8.129, 20.614], ["S", 2.717, 8.151, 20.592], ["S", 6.091, 2.457, 20.755], ["S", 2.559, 2.675, 20.757], ["S", -0.577, 2.446, 20.587], ["Ir", -0.041, 1.734, 22.892], ["Ir", -4.139, 7.656, 22.881], ["Ir", 6.583, 5.003, 22.904], ["Ir", 7.199, 2.343, 22.941], ["Ir", 3.037, 8.228, 22.876], ["Ir", 3.889, 5.593, 22.883], ["Ir", 4.628, 2.991, 22.962], ["Ir", 5.333, 0.314, 22.949], ["Ir", 1.179, 6.171, 22.9], ["Ir", 1.969, 3.586, 22.937], ["Ir", 2.682, 1.024, 22.968], ["Ir", -1.447, 6.932, 22.961], ["Ir", -0.72, 4.293, 23.023], ["Ir", -1.139, 2.752, 25.112], ["Ir", 9.509, 0.143, 25.072], ["Ir", 5.37, 6.077, 25.075], ["Ir", 6.114, 3.449, 25.106], ["Ir", 6.861, 0.77, 25.093], ["Ir", 2.711, 6.69, 25.073], ["Ir", 3.482, 4.082, 25.102], ["Ir", 4.22, 1.449, 25.123], ["Ir", 0.064, 7.346, 25.106], ["Ir", 0.827, 4.7, 25.111], ["Ir", 1.54, 2.089, 25.101], ["Ir", -2.625, 8.037, 25.105], ["Ir", -1.842, 5.418, 25.123], ["Ir", 7.63, 3.858, 27.304], ["Ir", 8.393, 1.227, 27.305], ["Ir", 4.217, 7.15, 27.301], ["Ir", 4.979, 4.519, 27.303], ["Ir", 5.733, 1.882, 27.307], ["Ir", 1.56, 7.8, 27.3], ["Ir", 2.325, 5.17, 27.3], ["Ir", 3.08, 2.541, 27.307], ["Ir", -1.097, 8.467, 27.307], ["Ir", -0.333, 5.837, 27.309], ["Ir", 0.426, 3.193, 27.306], ["Ir", 1.179, 0.569, 27.3], ["Ir", -2.996, 6.495, 27.301]]}, "run_times": ["r²SCAN+rVV10 relaxation of a bulk crystal, in our DFT code, 2 runs (1 to 6 atoms): 9 to 106 s each on 16 vCPUs (AMD EPYC, Intel Xeon).", "r²SCAN+rVV10 relaxation of the bulk crystals on their common plane lattice, in our DFT code (6 atoms): 28 s on 16 vCPUs (AMD EPYC).", "search for the stack's forms with the learned potentials PET-MAD-XS and PET-MAD, 2 runs (157 atoms): 489 to 556 s each on 16 vCPUs (AMD EPYC).", "r²SCAN+rVV10 relaxation of the stack, in our DFT code, 6 runs (154 to 157 atoms): 1,046 to 7,243 s each on 32 vCPUs (AMD EPYC, Intel Xeon).", "r²SCAN+rVV10 single point of a strained bulk crystal, in our DFT code (1 atoms): 19 s on 16 vCPUs (AMD EPYC).", "r²SCAN+rVV10 single point, in our DFT code, in which at least one calculation stopped for want of memory, 2 runs: 1,205 to 2,015 s each on 32 vCPUs (AMD EPYC, Intel Xeon).", "r²SCAN+rVV10 single point, in our DFT code, 4 runs (65 to 157 atoms): 52 to 138 s each on one H100.", "r²SCAN+rVV10 relaxation of one of the parted halves, in our DFT code, 2 runs (65 to 92 atoms): 246 to 334 s each on 16 vCPUs (AMD EPYC, Intel Xeon 6975P-C).", "r²SCAN+rVV10 single point, in our DFT code, in which at least one calculation stopped for want of memory, 2 runs: 799 to 1,348 s each on 16 vCPUs (Intel Xeon, Intel Xeon 6975P-C).", "rev-vdW-DF2 relaxation of a bulk crystal, in our DFT code (1 atoms): 8 s on 16 vCPUs (AMD EPYC).", "rev-vdW-DF2 single point, in our DFT code, in which at least one calculation stopped for want of memory, 2 runs: 353 to 751 s each on 16 vCPUs (AMD EPYC 9755, Intel Xeon).", "rev-vdW-DF2 single point, in our DFT code, 3 runs (65 to 157 atoms): 30 to 67 s each on one H100.", "vdW-DF-cx relaxation of a bulk crystal, in our DFT code (1 atoms): 12 s on 16 vCPUs (AMD EPYC).", "vdW-DF-cx single point, in our DFT code, in which at least one calculation stopped for want of memory, 2 runs: 341 to 1,404 s each on 16 vCPUs (Intel Xeon 6975P-C).", "vdW-DF-cx single point, in our DFT code, 3 runs (65 to 157 atoms): 30 to 68 s each on one H100.", "r²SCAN transmission in our DFT code, 2 runs (287 atoms): 220 to 251 s each on one H100.", "PBEsol transmission in our DFT code (287 atoms): 167 s on one H100.", "LAK transmission in our DFT code (287 atoms): 213 s on one H100.", "PBEsol+SOC transmission in our DFT code (287 atoms): 987 s on one H100."]}